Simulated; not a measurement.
{"formula": "BaWTeO5F2", "space_group": "P2_1/c", "property": "point defect", "of": {"defect": "Fe on Te's site"}, "method": {"name": "r²SCAN supercell at one k-point, searched from several starting structures in PBEsol, corrected for its size, and set against HSE06's band edges", "program": "VASP 6.6.1, with our DFT code for the band edges and the permittivity, and pydefect 0.10.1 for the correction", "known_error": "Twenty-nine levels of Ti to Cu, nearly all in tetrahedral semiconductors, were 0.2 eV from measured ones on average, but both in gaps of over 3.5 eV were 0.8 too high; formation energies were 0.5 eV off for Schottky and Frenkel pairs, nearly all in halides, and a like calculation of neutral oxygen vacancies was 0.8 eV off."}, "notes": ["Charges from +2 to −4 were calculated, in a supercell of 80 atoms whose images lie 11.0 Å apart. There, at one mean-value k-point, away from Γ, VASP relaxed 35 defect structures with PBEsol, and then, with r²SCAN, the best at each charge that the defect held. A relaxation stops, often at its first step in the second functional, once it is predicted to gain under 4 meV more in the first or 8 meV in the second, and that gain is counted. One that runs out of steps may have up to 50 meV left. The size correction (after Kumagai and Oba) uses a static permittivity of 8 to 27 by axis.", "The band edges are HSE06's, by our DFT code, 4.5 eV apart. Aligned by the mean electrostatic potential, HSE06's valence-band top lies 0.53 eV below r²SCAN's, and its conduction-band bottom 0.42 eV above r²SCAN's, whose gap is 3.58 eV with the supercell's settings. These values leave out spin–orbit coupling, which narrows the ground state's gap by 0.05 eV. Unless it is said below, a deep level stays put while those edges move, so its depth changes by that edge's shift.", "Only the nearest neighbours are listed, so longer bonds may be left out.", "The remaining notes are on the crystal's structure and ground state.", "In a wide-gap oxide of Ti, V, Nb, Ta, Mo or W, the gap in r²SCAN is typically 0 to 15% below the measured edge of absorption, by our tests."], "caution": "Some of these results are doubtful; see the notes after them.", "values": {"stable_charges": null, "transition_levels": null, "formation_energy_with_fermi_level_at_valence_band_top_eV": null, "formation_energy_with_fermi_level_in_mid_gap_eV": null}, "structure": {"cell": {"a": 5.488, "b": 9.968, "c": 12.33, "beta": 115.14}, "sites": [["Ba", "4e", 0.0793, 0.044, 0.3378], ["W", "4e", 0.3875, 0.2349, 0.641], ["Te", "4e", 0.4287, 0.6114, 0.5714], ["O", "4e", 0.2657, 0.736, 0.7684], ["O", "4e", 0.2885, 0.0984, 0.15], ["O", "4e", 0.2925, 0.1617, 0.7588], ["O", "4e", 0.2897, 0.5147, 0.408], ["O", "4e", 0.4083, 0.2495, 0.9852], ["F", "4e", 0.0002, 0.6715, 0.9718], ["F", "4e", 0.4163, 0.0309, 0.5999]], "relaxed_in": "r²SCAN", "starting_structure": "a measured one from the Crystallography Open Database"}, "ground_state": {"method": "r²SCAN", "program": "our DFT code", "energy_above_hull_meV_per_atom": 0, "magnetic_order": "none"}, "notes_on_the_results": {"notes": ["The defect's levels aren't settled, since at a charge of +2 and −4 a run didn't finish or didn't settle.", "The study goes on without counting those runs of the defect, so none of the numbers below is settled. That leaves no calculated state at a charge of −4, though one there may be stable. It may lie far lower, so any formation energy below may be far too high, and any charge beyond those that were calculated is a guess. As the Fermi level rises through the gap, the defect's charge goes from +2 to +1, then 0, then −1, then −2. (+2/+1) lies 0.69 eV above the valence-band top and 3.84 eV below the conduction-band bottom. (+1/0) lies 1.20 eV above the valence-band top and 3.33 eV below the conduction-band bottom. (0/−1) lies 1.66 eV above the valence-band top and 2.88 eV below the conduction-band bottom. (−1/−2) lies 3.52 eV above the valence-band top and 1.01 eV below the conduction-band bottom.", "At a charge of −2, with four unpaired electrons and 92% of the atoms' spin on one Fe, it has 5 O at 1.94 to 2.32 Å, where Te had 4 O at 1.92 to 2.07 Å, and lies 0.3 Å off the site. At a charge of −1, with five unpaired electrons and 84% of the atoms' spin on one Fe, it has 4 O at 1.87 to 1.96 Å, where Te had 4 O at 1.92 to 2.07 Å, and lies 0.5 Å off the site. At a charge of 0, with four unpaired electrons and 85% of the atoms' spin on one Fe, it has 5 O at 1.80 to 2.16 Å, where Te had 4 O at 1.92 to 2.07 Å, and lies 0.6 Å off the site. At a charge of +1, with three unpaired electrons and 81% of the atoms' spin on one Fe, it has 5 O at 1.69 to 2.04 Å, where Te had 4 O at 1.92 to 2.07 Å, and lies 0.7 Å off the site. At a charge of +2, with four unpaired electrons and 63% of the atoms' spin on one Fe, it has 5 O at 1.69 to 2.04 Å, where Te had 4 O at 1.92 to 2.07 Å, and lies 0.7 Å off the site.", "Formation energy, not settled: 1.48 eV with the Fermi level in mid-gap (0.20 eV at the valence-band top and −1.80 eV at the conduction-band bottom), under the conditions of growth that favour the defect most, with chemical potentials, counted from the elements at 0 K, of −2.57 eV for Fe and −1.10 eV for Te, in equilibrium with O₂ gas at 1000 K and 1 bar, solid WO₃ from the Materials Project, solid Ba₂WO₃F₄ from the Materials Project and solid Fe₂O₃ from the Materials Project. Where the energy is below zero, the defect would form until it had moved the Fermi level.", "At a charge of 0 the defect can capture an electron from the conduction-band bottom, which frees 2.88 eV. Its luminescence isn't settled, since its levels aren't, so these numbers are only for information. The atoms then move, by 4.1 amu^½ Å in mass-weighted distance, and give 1.22 eV to phonons, so the emission peaks at 1.65 eV. Of that relaxation, 0.38 eV is the correction for the cell's size, mostly for the ions' polarisation beyond it. The motion and its forces are only those within the cell. By the forces that set off that motion, the phonons' mean energy is 78 meV, and so the Huang–Rhys factor is 16. That makes the band 0.73 eV wide at half its height in the cold, and 0.77 eV at 300 K. The two states' parabolas cross 0.56 eV up, which is the classical barrier to capture without light. Any error in HSE06's gap passes into these energies.", "At a charge of +2, 0, −3 and −4 at least one starting structure didn't settle, or rearranged the whole cell, and is left out. Where Fe has a partly filled d or f shell, its levels are less sure, since r²SCAN misplaces such a shell."]}, "run_times": {"this_property": ["Our DFT code, r²SCAN single point (40 atoms, 16 k-points): 24 s on 4 vCPUs (AMD EPYC).", "Our DFT code, HSE06 single point with band energies (40 atoms, 8 k-points, bands at 1 k-point): 5.1 min on 16 vCPUs (AMD EPYC).", "Our DFT code, r²SCAN single point with band energies (40 atoms, 45 k-points, bands at 4 k-points): 18 s on 16 vCPUs (AMD EPYC).", "Our DFT code, r²SCAN DFPT Γ-point phonons, permittivity and Born charges with their ground state (40 atoms, 16 k-points, further k-points of its own for the field's response): 2.2 min on 16 vCPUs (AMD EPYC).", "pydefect, finite-size charge corrections, 31 runs: 1 to 4 s each on 4 vCPUs, summing to 74 s.", "Its runs, timed or not, include those on the perfect crystal, and any on an element, but not those behind its hull of competing phases."]}}